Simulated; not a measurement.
{"formula": "Rb3EuSi2O7", "space_group": "P6_3/mmc", "property": "Mössbauer parameters", "of": {"nucleus": "151Eu"}, "method": {"name": "r²SCAN", "program": "dft", "known_error": "In our tests its isomer shifts missed 26 measured ones by 1.3 mm/s on average, of a range of 14."}, "notes": ["The parameters are for atoms at rest. Velocities are for the γ ray of 21.54 keV. The coupling is eQVzz, for the ground level's tabulated quadrupole moment Q of +903 mb (Stone, IAEA, INDC(NDS)-0833, 2021).", "The isomer shift is against EuF₃, from the density at the nucleus by a straight line that is fitted to the measured shifts of 26 sites. It spreads the shifts of Eu(II) about half as widely again as they are measured. For Eu(III) it has held only in oxides and a fluoride. Beside Cl and Br, r²SCAN left that ion partly divalent, and its shift 4 mm/s too low. We haven't compared this nucleus's calculated couplings with measured ones.", "Spin–orbit coupling is left out, which can move the gradients at and beside Eu. In our tests it moved some heavy elements' by next to nothing, and Bi's in Bi₂Se₃ by over half.", "The gradients are those of the magnetic state, whose order, uneven filling of the orbitals or slight distortion can give a site a gradient or an asymmetry that the structure's symmetry forbids.", "The line was fitted to shifts from −13.6 to +0.8 mm/s, so one outside that range may be further off.", "The remaining notes are on the crystal's structure and ground state.", "r²SCAN puts Eu's filled 4f levels too high, which narrows the gap of a compound of divalent Eu or closes it, and its volume can be 5% too small. It also binds trivalent Eu too weakly, by about 0.6 eV for each Eu atom beyond its usual error, in our test against measurement.", "Beside the open 4f shell of trivalent Ce, Eu or Yb, the gap in r²SCAN usually opens at the 4f levels, and was 4 to 8 times too narrow in our tests on five oxides.", "r²SCAN can choose the wrong magnetic order, or give one to a crystal that really has none."], "caution": "The crystal's structure or ground state is in some doubt; see the notes after the results.", "structure": {"cell": {"a": 5.932, "c": 14.217}, "sites": [["Rb", "2b", 0, 0, 0.25], ["Rb", "4f", "1/3", "2/3", 0.5958], ["Eu", "2a", 0, 0, 0], ["Si", "4f", "1/3", "2/3", 0.1328], ["O", "2c", "1/3", "2/3", 0.25], ["O", "12k", 0.1831, 0.3662, 0.0967]], "relaxed_in": "r²SCAN", "starting_structure": "a guess, made by putting other elements into another crystal's structure, and relaxing or resizing it with learned potentials"}, "values": {"sites": {"Eu": {"isomer_shift_mm_per_s": 1.7, "quadrupole_coupling_mm_per_s": null}}}, "ground_state": {"method": "r²SCAN", "program": "dft", "energy_above_hull_meV_per_atom": 0, "magnetic_order": "ferromagnetic", "kind_of_order_is_decided_in_this_method": false}, "notes_on_the_results": {"notes": ["At Eu the calculation gives a quadrupole coupling eQVzz of −1.54 mm/s, from Vzz = −1.23 along c and η = 0, with Vzz in 10²¹ V/m².", "No quadrupole coupling is given as a value, since the f shell isn't half full, and this calculation can't be relied on for which of its orbitals are filled.", "No hyperfine field is given, since in our tests at Eu and Gd its contact part was 3 to 8 times the whole measured field.", "The remaining notes are on the crystal's structure and ground state.", "Its Eu has a moment of about 6 μB, which marks it as trivalent, or nearly so. The real trivalent ion has no moment in its ground state, since its orbital moment, which is left out here, cancels its spin. r²SCAN also puts its one empty majority-spin 4f level at or just above the Fermi level, which closes any real gap or makes it far too narrow.", "The magnetic order is undecided, since the lowest states are too close to rank with confidence.", "The gap depends on the order: in r²SCAN and on the same k-points, another state, with opposed spins and no net moment, has a gap that is 0.07 eV wider."]}, "run_times": {"this_property": ["r²SCAN single point with electric field gradients (26 atoms, 147 k-points, spin-polarised): 21 s on 16 vCPUs (AMD EPYC)."]}}